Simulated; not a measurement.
{"formula": "ScInW2O8", "space_group": "P-3m1", "property": "band gap", "method": {"name": "HSE06, without phonons or spin–orbit coupling, but for the values that name the coupling", "program": "dft"}, "structure": {"cell": {"a": 5.839, "c": 7.306}, "sites": [["Sc", "1a", 0, 0, 0], ["In", "1b", 0, 0, 0.5], ["W", "2d", "1/3", "2/3", 0.2492], ["O", "2d", "1/3", "2/3", 0.4872], ["O", "6i", 0.1653, 0.8347, 0.1712]], "relaxed_in": "r²SCAN+U (U = 3 eV on W)", "starting_structure": "a calculated one from the Open Quantum Materials Database"}, "values": {"band_gap_eV": 4.34, "gap_type": "indirect", "valence_top_at": "H", "conduction_bottom_at": "Γ", "least_direct_gap_eV": 4.44, "least_direct_gap_at": "A", "band_gap_with_spin_orbit_eV": 4.27}, "ground_state": {"method": "r²SCAN+U", "program": "dft", "energy_above_hull_meV_per_atom": 103, "band_gap_eV": 3.64, "band_gap_with_spin_orbit_eV": 3.56, "magnetic_order": "none"}, "notes_on_the_results": {"notes": ["The gap with spin–orbit coupling is HSE06's, less the 0.07 eV that the coupling takes from the gap in r²SCAN on this structure."], "on_the_method": {"known_error": "In our tests on 35 oxides of early transition metals to which it gave over 4 eV, HSE06's gap was always wider than the measured one, mostly an edge of absorption, by 1.0 eV on average."}}, "run_times": {"this_property": ["HSE06 single point with band energies (12 atoms, 36 k-points, bands at 3 k-points): 17 s on 16 vCPUs (AMD EPYC).", "r²SCAN single point, 2 runs (12 atoms): 6 s (240 k-points) and 8 s (4×4×4 k-mesh) on 4 vCPUs (AMD EPYC).", "r²SCAN single point with band energies, 2 runs (12 atoms, 4×4×4 k-mesh): 9 s (bands at 11 k-points) and 13 s (bands at 39 k-points) on 4 vCPUs (AMD EPYC).", "r²SCAN+SOC single point with band energies (12 atoms, 4×4×4 k-mesh, with a search for the band edges over many further k-points): 9 s on 16 vCPUs (AMD EPYC).", "Together these used 9.3 vCPU-minutes.", "Of these, the runs added for a hybrid functional (methods run: HSE06) used 4.5 vCPU-minutes.", "Of these, the runs added for a study of the band edges with spin–orbit coupling (methods run: r²SCAN, r²SCAN+SOC) used 4.8 vCPU-minutes.", "A calculation may also rest on runs that weren't added for it."]}}